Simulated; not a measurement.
{"formula": "LaAm4O(BO3)3", "space_group": "Cm", "property": "band gap", "method": {"name": "HSE06, without phonons or spin–orbit coupling", "program": "our DFT code", "known_error": "We have no test on such magnets, and in our tests on four magnetic dioxides of actinides HSE06 missed the measured gap by 0.3 eV on average."}, "notes": ["With americium this gap may depend on the code: in our one test, of its diiodide, VASP's was 0.4 eV narrower than our DFT code's.", "HSE06 with spin–orbit coupling isn't set up here for magnets.", "Spin–orbit coupling, which is left out, splits a partly filled f shell, and may change this gap markedly.", "The remaining notes are on the crystal's structure and ground state.", "Nearly all the compounds of Am from which the hull is built are copies of like elements' compounds, so a missing competing phase is likelier than usual.", "A partly filled 5f shell has several states in r²SCAN, and a calculation can end in one that is up to 0.1 eV per atom above the lowest, with another gap and another ranking of the magnetic orders. In our tests against measurement, r²SCAN bound trivalent americium too weakly, by about 0.8 eV for each Am atom, and tetravalent by 0.4. So it can make americium divalent where it really isn't.", "The ground state's moments on americium are the spins alone, without the orbital moments that spin–orbit coupling brings. In trivalent americium, the usual kind, the orbital moment cancels the spin, so americium may really have no moment.", "r²SCAN can give a metal moments that are too large, or that the real one lacks, and can choose the wrong order."], "caution": "The crystal's structure or ground state is in some doubt; see the notes after the results.", "values": {"band_gap_eV": 0.72, "gap_type": "direct", "valence_top_at": "Γ", "conduction_bottom_at": "Γ", "least_direct_gap_eV": 0.72, "band_gap_with_spin_orbit_eV": null}, "structure": {"cell": {"a": 8.454, "b": 16.447, "c": 3.85, "beta": 102.07}, "sites": [["La", "2a", -0.0028, 0, -0.0052], ["Am", "4b", 0.1331, 0.3918, 0.3242], ["Am", "4b", 0.2538, 0.1861, 0.6437], ["B", "2a", 0.3671, 0, 0.6936], ["B", "4b", 0.4467, 0.3086, 0.084], ["O", "2a", 0.2003, 0, 0.6062], ["O", "2a", 0.8319, 0, 0.4193], ["O", "4b", 0.0826, 0.1448, 0.0694], ["O", "4b", 0.2968, 0.3331, 0.896], ["O", "4b", 0.4508, 0.0731, 0.7391], ["O", "4b", 0.4639, 0.2384, 0.2828]], "relaxed_in": "r²SCAN", "starting_structure": "a guess, made by putting other elements into another crystal's structure, with its cell estimated from like compounds, by learned potentials and a fit to DFT's volumes"}, "ground_state": {"method": "r²SCAN", "program": "our DFT code", "energy_above_hull_meV_per_atom": 60, "band_gap_eV": 0.0, "band_gap_with_spin_orbit_eV": 0.0, "magnetic_order": "ferromagnetic"}, "notes_on_the_results": {"notes": ["Both edges belong to the majority spin.", "The structure was relaxed as a metal's, since r²SCAN leaves it no gap.", "The remaining notes are on the crystal's structure and ground state.", "r²SCAN puts the filled 5f levels of americium too high and the empty ones too low, which can close a gap, and then makes its magnetic order unreliable. Such salts are usually insulators, so the real crystal may well have a gap.", "Spin–orbit coupling takes the ground state's density of states at the Fermi level from 0.06 to 0.30 per eV per atom."]}, "run_times": {"this_property": ["Our DFT code, HSE06 single point with band energies, 2 runs (18 atoms, 64 k-points, spin-polarised): 11 min (bands at 3 k-points) and 13 min (bands at 5 k-points) on 16 vCPUs (Intel Xeon).", "Our DFT code, PBEsol+U single point (18 atoms, 10 k-points, spin-polarised): 34 s on 4 vCPUs (Intel Xeon).", "Our DFT code, HSE06 single point (18 atoms, 64 k-points, spin-polarised): 12 min on 16 vCPUs (Intel Xeon).", "Together these used 9.5 vCPU-hours."]}}